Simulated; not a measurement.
{"formula": "VO2F", "space_group": "P1", "property": "effective masses", "method": {"name": "r²SCAN without spin–orbit coupling or phonons, as the bare bands' conductivity masses, averaged over each edge's carriers at 300 K", "program": "The DFT code and BoltzTraP2 26.3.1", "known_error": "We have no test on bands as narrow as its holes', whose masses depend strongly on the functional, and whose real carriers often hop as small polarons, while in our tests the electrons' masses of 12 semiconductors were 8% off HSE06's."}, "notes": ["A carrier's mass is the harmonic mean over directions.", "The distance to the next band is the least at one k-point, among the states within 0.1 eV of the edge.", "Values are capped at 50 mₑ. A heavier mass is only rough, and the interpolation's noise can make it far too light.", "Coordinates of k are in the reciprocal axes of the conventional cell.", "The remaining notes are on the crystal's structure and ground state.", "In our tests on thirteen oxides of pentavalent V, the gap in r²SCAN was from 13% narrower than the measured one to 30% wider, and more often wider."], "structure": {"cell": {"a": 5.137, "b": 5.143, "c": 12.769, "alpha": 88.76, "beta": 89.17, "gamma": 60.6}, "sites": [["V", "1a", 0, 0, 0], ["V", "1a", 0.0314, 0.0326, 0.5037], ["V", "1a", 0.3372, 0.3879, 0.3372], ["V", "1a", 0.4134, 0.2498, 0.8334], ["V", "1a", 0.6733, 0.647, 0.1718], ["V", "1a", 0.7778, 0.6146, 0.6718], ["O", "1a", 0.0635, 0.5544, 0.2547], ["O", "1a", 0.0453, 0.4153, 0.7578], ["O", "1a", 0.1458, 0.2092, 0.4223], ["O", "1a", 0.2818, 0.6434, 0.4219], ["O", "1a", 0.303, 0.0918, 0.9234], ["O", "1a", 0.3949, 0.7494, 0.0933], ["O", "1a", 0.6096, 0.9781, 0.7515], ["O", "1a", 0.6373, 0.412, 0.2567], ["O", "1a", 0.7378, 0.2211, 0.9146], ["O", "1a", 0.8139, 0.2956, 0.5894], ["O", "1a", 0.8222, 0.8987, 0.0833], ["O", "1a", 0.9417, 0.7318, 0.5882], ["F", "1a", 0.1602, 0.6632, 0.9224], ["F", "1a", 0.3691, 0.8743, 0.5872], ["F", "1a", 0.4701, 0.5533, 0.7527], ["F", "1a", 0.4961, 0.9762, 0.2552], ["F", "1a", 0.72, 0.0645, 0.4226], ["F", "1a", 0.9637, 0.3276, 0.0855]], "relaxed_in": "r²SCAN", "starting_structure": "a calculated one from the Materials Project"}, "values": {"electron_mass_mₑ": 2.7, "electron_masses_by_direction_mₑ": {"along [1−10]": 0.92, "at 4° from [111]": "over 50", "at 24° from [11−1]": "over 50"}, "electron_density_of_states_mass_mₑ": 7.3, "effective_density_of_conduction_states_at_300_K_per_cm3": 4.9e+20, "conduction_bottom_at": "zone-boundary point k = (0.5, 0.5, 0)", "distance_to_the_next_conduction_band_eV": 0.22, "hole_mass_mₑ": 7.9, "hole_masses_by_direction_mₑ": {"at 9° from [110]": 3.8, "at 9° from [1−10]": 10, "at 2° from c": "over 50"}, "hole_density_of_states_mass_mₑ": 10, "effective_density_of_valence_states_at_300_K_per_cm3": 8.1e+20, "valence_top_at": "zone-boundary point k = (0, 0, 0.5)", "distance_to_the_next_valence_band_eV": 0.01}, "ground_state": {"method": "r²SCAN", "program": "dft", "energy_above_hull_meV_per_atom": 23, "magnetic_order": "none"}, "notes_on_the_results": {"notes": ["Electrons, whose edge lies at the zone-boundary point k = (0.5, 0.5, 0): 0.92 mₑ along [1−10], 64 at 4° from [111] and 270 at 24° from [11−1], with a harmonic mean of 2.70. Their density-of-states mass, with all bands and valleys, is 7.30 mₑ. At the edge's own wavevector, the next band lies 0.44 eV higher. Among the states within 0.1 eV of the edge, that vertical distance falls to about 0.22 eV.", "Holes, whose edge lies at the zone-boundary point k = (0, 0, 0.5): 3.79 mₑ at 9° from [110], 10.3 at 9° from [1−10] and 51 at 2° from c, with a harmonic mean of 7.89. Their density-of-states mass, with all bands and valleys, is 10.2 mₑ. At the edge's own wavevector, the next band lies 0.06 eV lower. Among the states within 0.1 eV of the edge, that vertical distance falls to about 0.01 eV.", "The remaining notes are on the crystal's structure and ground state.", "Another structure of this formula, one from the Materials Project in space group Cc, lies 19 meV per atom below the crystal."]}, "run_times": {"this_property": ["r²SCAN single point with band energies, 5 runs (24 atoms, 40 k-points): from 23 s (bands at 98 k-points) to 87 s (bands at 320 k-points) on 16 vCPUs, summing to 4.0 min.", "BoltzTraP2, band interpolation and Boltzmann transport (24 atoms, 8 bands, 625 irreducible k-points): 10 s on 4 vCPUs (AMD EPYC).", "Together these used 65 vCPU-minutes."]}}